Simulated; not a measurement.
{"formula": "V5ZnAl4", "space_group": "P4/mmm", "property": "plasma frequency and Fermi velocity", "method": {"name": "r²SCAN", "program": "The DFT code and BoltzTraP2 26.3.1", "known_error": "In our tests on 28 metals, its plasma frequencies missed the measured ones by 13% in the median and were mostly too high, most of all in the magnets Fe and FeSn, at 1.7 and 2.6 times the measured."}, "notes": ["BoltzTraP2 interpolated the bands from 513 irreducible k-points. The sums over the Fermi surface are at 300 K, without spin–orbit coupling. The plasma frequency is Drude's, unscreened. All electrons are taken to have one mean free path λ, which isn't calculated. Correlations that make electrons heavier are left out.", "These are the figures of the magnetic order that is given, and can change much with that order.", "The remaining notes are on the crystal's structure and ground state.", "r²SCAN can give a metal moments that are too large, or that the real one lacks, and can choose the wrong order.", "r²SCAN's large moments on V made several metals' volumes over 5% too large in our tests."], "structure": {"cell": {"a": 2.665, "c": 20.217}, "sites": [["V", "1a", 0, 0, 0], ["V", "2g", 0, 0, 0.2031], ["V", "2g", 0, 0, 0.4002], ["Zn", "1d", 0.5, 0.5, 0.5], ["Al", "2h", 0.5, 0.5, 0.1012], ["Al", "2h", 0.5, 0.5, 0.3013]], "relaxed_in": "r²SCAN", "starting_structure": "a calculated one from the Alexandria database"}, "values": {"plasma_frequency_eV": 2.69, "rms_fermi_velocity_1e5_m_per_s": 2.28, "resistivity_times_mean_free_path_1e-16_ohm_m2": 19.4, "lowest_plasma_frequency_eV": 2.66, "highest_plasma_frequency_eV": 2.76, "resistivity_times_mean_free_path_along_best_axis_1e-16_ohm_m2": 19.2, "resistivity_times_mean_free_path_along_worst_axis_1e-16_ohm_m2": 19.5}, "ground_state": {"method": "r²SCAN", "program": "dft", "energy_above_hull_meV_per_atom": 38, "magnetic_order": "antiferromagnetic"}, "notes_on_the_results": {"notes": ["The plasma frequency is 2.66 eV in the ab plane and 2.76 along c, with a root mean square of 2.69. On their own k-mesh, these sums have 0.76 states per eV and atom at the Fermi level.", "The resistivity times λ is 19.5 × 10⁻¹⁶ Ω m² in the ab plane and 19.2 along c, with a harmonic mean of 19.4."]}, "run_times": {"this_property": ["r²SCAN single point with band energies, 7 runs (20 atoms, 400 k-points, spin-polarised): from 22 s (bands at 40 k-points) to 95 s (bands at 320 k-points) on 16 vCPUs (AMD EPYC), summing to 7.0 min.", "BoltzTraP2, band interpolation and Boltzmann transport, 4 runs (20 atoms, 18 bands): from 5 s (40 irreducible k-points) to 10 s (513 irreducible k-points) on 4 vCPUs (AMD EPYC), summing to 26 s.", "Together these used 1.9 vCPU-hours."]}}